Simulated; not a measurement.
{"series": "Er on Si's site in different crystals, at a charge of +1, as a scatterer of heat", "what_changes": "the host, in order of its own conductivity", "about": "These values are gathered from the members' own records, and the series may have further members that aren't given here. A pair of members is compared in the methods that have both. The methods disagree on it if two put it in opposite orders, each by more than any stated margin, and it's otherwise too close to tell if one is within that margin. Signs are counted likewise. A percentage is null where the mean size is within the margin. Agreement between methods doesn't show that they're right.", "quantities": [{"quantity": "the thermal resistivity that 1e20 defects per cm³ add at 300 K, in m K/kW", "methods_and_checks": ["Each value is from VASP's force constants in that method, our T-matrix for one defect, and phono3py's Boltzmann equation, with our own sum over the three lowest branches. HSE06 and PBEsol take part of their force constants from r²SCAN, so the three aren't independent. Scattering by free carriers is left out, and for dopants that give them the measured added resistivity is typically four times r²SCAN's. For other impurities r²SCAN's is typically off by a factor of 1.6, either way. Both missed our pass mark of 1.5. Defects nearly always lower the conductivity, so the tally of signs says little here."], "members": [{"member": "ordered SiGe", "note": "It's rough in r²SCAN and HSE06, for a reason that its own record gives. In r²SCAN the guest has moved 0.8 Å off the site of the Si that it replaces, so it isn't a plain substitution.", "r²SCAN": 27.1, "HSE06": 25.8}, {"member": "Si", "note": "It's rough in r²SCAN and HSE06, for a reason that its own record gives. In r²SCAN the guest has moved 0.8 Å off the site of the Si that it replaces, so it isn't a plain substitution.", "r²SCAN": 17.8, "HSE06": 17.5}, {"member": "4H-SiC", "note": "It's rough in r²SCAN and PBEsol, for a reason that its own record gives. It's at 2a (0, 0, 0).", "r²SCAN": 6.22, "PBEsol": 6.41}], "agreement": {"all methods": {"on_each_member's_sign": {"agree": 3, "disagree": 0}, "on_each_pair's_order": {"agree": 1, "disagree": 0}}, "HSE06 against r²SCAN": {"on_each_member's_sign": {"agree": 2, "disagree": 0}, "on_each_pair's_order": {"agree": 1, "disagree": 0}, "mean_difference": -0.8, "mean_absolute_difference_as_percent_of_the_mean_size": 3.6, "mean_absolute_difference_in_changes_between_members_as_percent_of_their_mean_size": 10.8}}}, {"quantity": "the fall in the conductivity, as a mean over directions, at 300 K with 1e20 defects per cm³, in per cent", "methods_and_checks": ["Each value is from VASP's force constants in that method, our T-matrix for one defect, and phono3py's Boltzmann equation, with our own sum over the three lowest branches. HSE06 and PBEsol take part of their force constants from r²SCAN, so the three aren't independent. Scattering by free carriers is left out, and for dopants that give them the measured added resistivity is typically four times r²SCAN's. For other impurities r²SCAN's is typically off by a factor of 1.6, either way. Both missed our pass mark of 1.5. Defects nearly always lower the conductivity, so the tally of signs says little here."], "members": [{"member": "ordered SiGe", "note": "It's rough in r²SCAN and HSE06, for a reason that its own record gives. In r²SCAN the guest has moved 0.8 Å off the site of the Si that it replaces, so it isn't a plain substitution.", "r²SCAN": 77.6, "HSE06": 77.5}, {"member": "Si", "note": "It's rough in r²SCAN and HSE06, for a reason that its own record gives. In r²SCAN the guest has moved 0.8 Å off the site of the Si that it replaces, so it isn't a plain substitution.", "r²SCAN": 73.9, "HSE06": 74.5}, {"member": "4H-SiC", "note": "It's rough in r²SCAN and PBEsol, for a reason that its own record gives. It's at 2a (0, 0, 0).", "r²SCAN": 71.9, "PBEsol": 72.6}], "agreement": {"margin": 1.0, "all methods": {"on_each_member's_sign": {"agree": 3, "disagree": 0}, "on_each_pair's_order": {"agree": 1, "disagree": 0}}, "HSE06 against r²SCAN": {"on_each_member's_sign": {"agree": 2, "disagree": 0}, "on_each_pair's_order": {"agree": 1, "disagree": 0}, "mean_difference": 0.25, "mean_absolute_difference_as_percent_of_the_mean_size": 0.5, "mean_absolute_difference_in_changes_between_members_as_percent_of_their_mean_size": 18.9}}}, {"quantity": "the guest's mean stiffness against being moved alone, as a change in per cent from that of the atom that it replaces", "methods_and_checks": ["Each value is from VASP's force constants in that method, our T-matrix for one defect, and phono3py's Boltzmann equation, with our own sum over the three lowest branches. HSE06 and PBEsol take part of their force constants from r²SCAN, so the three aren't independent. Scattering by free carriers is left out, and for dopants that give them the measured added resistivity is typically four times r²SCAN's. For other impurities r²SCAN's is typically off by a factor of 1.6, either way. Both missed our pass mark of 1.5."], "members": [{"member": "ordered SiGe", "note": "It's rough in r²SCAN and HSE06, for a reason that its own record gives. In r²SCAN the guest has moved 0.8 Å off the site of the Si that it replaces, so it isn't a plain substitution.", "r²SCAN": -34.0, "HSE06": -37.0}, {"member": "Si", "note": "It's rough in r²SCAN and HSE06, for a reason that its own record gives. In r²SCAN the guest has moved 0.8 Å off the site of the Si that it replaces, so it isn't a plain substitution.", "r²SCAN": -37.0, "HSE06": -39.0}, {"member": "4H-SiC", "note": "It's rough in r²SCAN and PBEsol, for a reason that its own record gives. It's at 2a (0, 0, 0).", "r²SCAN": -32.0, "PBEsol": -32.0}], "agreement": {"margin": 2.0, "all methods": {"on_each_member's_sign": {"agree": 3, "disagree": 0}, "on_each_pair's_order": {"agree": 0, "disagree": 0, "too_close_to_tell": 1}}, "HSE06 against r²SCAN": {"on_each_member's_sign": {"agree": 2, "disagree": 0}, "on_each_pair's_order": {"agree": 0, "disagree": 0, "too_close_to_tell": 1}, "mean_difference": -2.5, "mean_absolute_difference_as_percent_of_the_mean_size": 7.0, "mean_absolute_difference_in_changes_between_members_as_percent_of_their_mean_size": 33.3}}}]}